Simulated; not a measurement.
{"formula": "PtSnO4", "space_group": "I4_1md", "property": "lattice thermal conductivity", "of": {"temperature_K": 300}, "method": {"name": "the phonons' Boltzmann equation with three-phonon, four-phonon and isotope scattering, and wave-like tunnelling between branches, on forces from r²SCAN", "program": "The DFT code, phono3py 4.13 and FourPhonon 1.3, with our own scripts for the force constants", "known_error": "In our test of r²SCAN near 300 K on 44 crystals that are bonded in three dimensions, it lay typically 13% above single crystals' measured values and 50% above polycrystals', and one in ten was off by a factor of 2. Our tests had no runs at half the displacements."}, "notes": ["The conductivity is a mean over directions, for the perfect lattice as it is at 0 K, whether or not that survives to this temperature.", "The force constants were fitted to the forces in 118 randomly displaced supercells, with Born charges found by perturbation theory with r²SCAN.", "The strongest bonds set the cubic forces' share, which says little of a loosely held atom.", "The carriers' medians are weighted by the heat that each mode carries, and that of the free path needn't be the product of the other two. These medians follow whichever modes still carry the heat, so more scattering can raise them.", "Branches are counted from the lowest at each wavevector.", "The phonons' mesh has 686 wavevectors, and a listed mode's share of the heat is that of all its equivalent wavevectors together. The modes nearest Γ also stand for the longer waves that the mesh misses, so their shares, and those of the lowest frequencies, depend on the mesh. The four-phonon rates are sampled at random, so the lifetime and share of a mode that is scattered mostly that way can be far off.", "Tunnelling between branches is in the conductivity, and is left out of the shares of the heat and of the medians.", "The crystal is taken as perfectly ordered, and any mixing of its elements on one kind of site, as in a solid solution, would usually lower the conductivity, and greatly if their masses differ widely.", "An element's sites are numbered in the order in which the structure lists them.", "Wavevectors q are in the reciprocal axes of the conventional cell.", "The values leave out spin–orbit coupling.", "The remaining notes are on the crystal's structure and ground state.", "In our tests on compounds of Rh, Ir, Pd, Pt or Au with oxygen or a halogen, the gap in r²SCAN was typically 30 to 50% narrower than HSE06's, which may itself be too wide."], "structure": {"cell": {"a": 6.564, "c": 6.4}, "sites": [["Pt", "4a", 0, 0, 0], ["Sn", "4a", 0, 0, 0.4945], ["O", "8b", 0, 0.3073, 0.0001], ["O", "8b", 0, 0.309, 0.4929]], "relaxed_in": "r²SCAN", "starting_structure": "a calculated one, made by putting other elements into a structure from the Materials Project or the Crystallography Open Database and relaxing it with the learned potential PET-OMat"}, "values": {"conductivity_W_per_m_K": 21, "conductivity_by_axis_W_per_m_K": {"a": 18, "b": 18, "c": 28}, "isotopically_pure_conductivity_W_per_m_K": 22, "conductivity_in_100_nm_grains_W_per_m_K": 12, "conductivity_by_axis_within_one_100_nm_grain_W_per_m_K": {"a": 11, "b": 11, "c": 16}, "frequency_below_which_heat_is_carried_in_100_nm_grains_cm-1": {"50%": 107, "90%": 213}, "percent_of_heat_by_the_lowest_three_branches_in_100_nm_grains": 57, "lattice_thermal_diffusivity_mm2_per_s": 8.1, "isochoric_heat_capacity_MJ_per_m3_K": 2.61, "heat_carriers": {"median_free_path_nm": null, "median_speed_km_per_s": 3.3, "median_lifetime_ps": null, "percent_of_heat_capacity_that_carries_half_the_heat": null}, "frequency_below_which_heat_is_carried_cm-1": {"50%": 84, "90%": 182}, "percent_of_heat_by_frequency_cm-1": {"0 to 25": 5, "25 to 50": 14, "50 to 75": 23, "75 to 100": 16, "100 to 125": 15, "125 to 150": 8, "150 to 175": 7, "175 to 200": 5, "200 to 225": 2, "225 to 250": 1, "over 250": 4}, "percent_of_heat_by_branch": {"1": 31, "2": 28, "3": 10, "4": 8, "5": 3, "6": 5, "7 to 36": 15}, "modes_that_carry_the_most_heat": [{"branch": 2, "at": "q = (1/7, 0, 0)", "equivalent_wavevectors": 4, "frequency_cm-1": 24, "speed_km_per_s": 3.4, "lifetime_ps": null, "percent_of_heat": null}, {"branch": 3, "at": "q = (1/7, 0, 1/7)", "equivalent_wavevectors": 8, "frequency_cm-1": 70, "speed_km_per_s": 6.6, "lifetime_ps": null, "percent_of_heat": null}, {"branch": 1, "at": "q = (1/7, 0, 1/7)", "equivalent_wavevectors": 8, "frequency_cm-1": 28, "speed_km_per_s": 3.2, "lifetime_ps": null, "percent_of_heat": null}, {"branch": 2, "at": "q = (1/7, 0, 1/7)", "equivalent_wavevectors": 8, "frequency_cm-1": 42, "speed_km_per_s": 4.0, "lifetime_ps": null, "percent_of_heat": null}, {"branch": 2, "at": "q = (0, 0, 1/7)", "equivalent_wavevectors": 2, "frequency_cm-1": 25, "speed_km_per_s": 3.4, "lifetime_ps": null, "percent_of_heat": null}, {"branch": 1, "at": "q = (0, 0, 1/7)", "equivalent_wavevectors": 2, "frequency_cm-1": 25, "speed_km_per_s": 3.4, "lifetime_ps": null, "percent_of_heat": null}, {"branch": 3, "at": "q = (0, 0, 1/7)", "equivalent_wavevectors": 2, "frequency_cm-1": 55, "speed_km_per_s": 7.3, "lifetime_ps": null, "percent_of_heat": null}, {"branch": 1, "at": "q = (1/7, 1/7, 1/7)", "equivalent_wavevectors": 8, "frequency_cm-1": 41, "speed_km_per_s": 3.2, "lifetime_ps": null, "percent_of_heat": null}], "heat_capacity_weighted_anharmonic_linewidth_percent_of_frequency": 0.8, "cubic_forces_at_classical_thermal_displacements_percent_of_harmonic": 13, "four_phonon_percent_of_heat_carrying_phonons_scattering": 16, "tunnelling_percent_of_conductivity": 2}, "ground_state": {"method": "r²SCAN", "program": "dft", "energy_above_hull_meV_per_atom": 18, "magnetic_order": "none"}, "notes_on_the_results": {"notes": ["Each supercell was also run at half its displacements. The harmonic constants were fitted to the combination of both sets of forces in which the quartic ones cancel.", "In a piezoelectric crystal single modes' lifetimes are sensitive to the dynamical quadrupoles, which are left out. So the listed modes have no lifetimes or shares of the heat, and only the speed is given for the carriers.", "The conductivity would be 26% higher without four-phonon scattering, and unchanged in the relaxation-time approximation.", "Our own correction for the longest sound waves, which phono3py's mesh samples poorly, gives 10% of the conductivity.", "The grains' walls are taken to scatter every phonon. The conductivity in grains includes 0.43 W/(m K) of tunnelling, which was calculated again with the walls' scattering added to the modes' widths. The values by axis within one grain include tunnelling.", "By the fitted force constants, the lowest optical mode at Γ is 48 cm⁻¹, moving the atoms mostly perpendicular to c, with 100% of its kinetic energy on O (57% on O1 and 43% on O2); and the lowest mode of the waves that double the cell, at the zone-boundary point q = (0, 0, 1), is 80 cm⁻¹, moving the atoms mostly perpendicular to c, with 55% of its kinetic energy on Sn, 32% on Pt and 12% on O. A mode can be low because its atoms are heavy, so these shares needn't show which atom is held most loosely.", "A separate calculation of its harmonic spectrum, by frozen waves, found no imaginary mode at its own wavevectors."]}, "run_times": {"this_property": ["Drawing of randomly displaced supercells: 2 s on 4 vCPUs (AMD EPYC).", "r²SCAN single point, 82 runs: from 7 s (48 atoms, 12 k-points) to 17 s (36 atoms, 36 k-points) on 16 vCPUs (AMD EPYC), summing to 15 min.", "r²SCAN single point, 40 runs: from 9 s (36 atoms, 12 k-points) to 28 s (36 atoms, 18 k-points) on 4 vCPUs (AMD EPYC), summing to 11 min.", "r²SCAN DFPT permittivity and Born charges with their ground state (12 atoms, 192 k-points, further k-points of its own for the field's response): 27 s on 16 vCPUs (AMD EPYC).", "r²SCAN single point, 118 runs: from 13 s (36 atoms, 12 k-points) to 2.7 min (60 atoms, 2×2×2 k-mesh) on 4 vCPUs (Intel Xeon), summing to 81 min.", "phono3py and FourPhonon, phonon Boltzmann transport with three-phonon scattering and randomly sampled four-phonon processes, after a fit of force constants to given forces (12 atoms, 686 three-phonon q-points): 4.3 min on 16 vCPUs (AMD EPYC).", "Together these used 11 vCPU-hours."]}}